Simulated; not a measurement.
{"material": "amorphous Be₀.₇La₀.₃O₁.₁₅ on 4H-SiC", "family": "amorphous insulators on GaN and silicon carbide", "design": {"channel": "4H-SiC", "host": "Be", "guest": "La", "share": 0.3, "nitrogen": 0}, "what": "one cell of amorphous Be₀.₇La₀.₃O₁.₁₅", "formula": "Be42La18O69", "method": "Quenched from the melt with the learned potential PET-MAD, which also gave the vibrations, and relaxed with its cell in r²SCAN (our DFT code). The gap with vibrations is from one snapshot, so its difference from the gap at rest is noisy. A gap is at Γ. It passes over one filled level for every 20 anions, and up to as many empty ones that are spread over fewer than ten atoms. The optical permittivity is from r²SCAN in VASP.", "check_against_measurements": {"summary": "Barriers for holes were compared with 18 photoemission values from three groups, mostly of simple oxides on GaN. A change of insulator within one group's values was 0.63 eV off, against 1.03 eV for predicting no change, but among the metal oxides alone it was hardly better than predicting no change. Barriers for electrons failed the same check (1.6 eV off, no better than no change), and oxynitrides, the interface's own dipole and the other properties are unchecked.", "properties": {"barrier for holes": {"bar": "missed, with an error in a change of 0.63 eV, where 0.5 was allowed and predicting no change gives 1.03", "least_change_taken_as_resolved": "0.65 eV"}}, "failed": {"barrier for electrons": "an error in a change of 1.63 eV, against a bar of 0.50 and 1.60 for predicting no change"}}, "known_limit": "Against 12 measured cases on GaN and SiC, ten of this method's conduction edges were within about 0.8 eV, as often high as low. MgO's was about 3 eV too low, and that of an oxide of Al and Ti 1.5 eV too high. So a change in the barrier for electrons between insulators was no better than predicting none.", "caveats": ["By our own rule, a cell is partly crystallised if its cations' strongest Bragg peak is over half a perfect crystal's. Glassy ones have 0.15 to 0.4 of it, and some lie between.", "The hybrid's gaps of these glasses can miss those of real films by about 2 eV either way. Silica's is 9.9 eV against a measured 8.9 (Afanas'ev and Stesmans, 2000), and MgO's barriers on GaN are 2.3 eV for holes and 0.1 for electrons, against a measured 1.2 and 2.8 (Supardan and colleagues, 2019)."], "quench_ps": 14.1, "partly_crystallised": false, "density_g_cm3": 4.61, "optical_permittivity_zz": 3.498, "gap_ev": {"r2scan": 4.669, "hse06": 5.633, "dielectric_dependent_pbe0": 6.731, "dielectric_dependent_pbe0_with_vibrations": 6.491}, "cations": {"Be": {"anions_around": 3.69, "median_bond_angstrom": 1.621}, "La": {"anions_around": 8.0, "median_bond_angstrom": 2.54}}, "largest_force_left_ev_angstrom": 0.055, "structure_from_learned_potential": {"lattice_angstrom": [[11.289, 0.0, 0.0], [0.0, 11.289, 0.0], [0.0, 0.0, 11.289]], "sites_fractional": [["O", 0.172, 0.9608, 0.7846], ["Be", 0.7909, 0.9116, 0.0646], ["Be", 0.0484, 0.1719, 0.1759], ["O", 0.2829, 0.4823, 0.4991], ["O", 0.153, 0.3389, 0.752], ["Be", 0.7564, 0.7081, 0.905], ["Be", 0.9993, 0.8905, 0.2463], ["Be", 0.9058, 0.7914, 0.7278], ["O", 0.3697, 0.4607, 0.0799], ["O", 0.422, 0.1182, 0.4749], ["La", 0.335, 0.831, 0.6934], ["Be", 0.1662, 0.0021, 0.9257], ["La", 0.344, 0.441, 0.7213], ["O", 0.514, 0.2704, 0.0212], ["O", 0.2175, 0.6033, 0.2056], ["O", 0.7256, 0.708, 0.1833], ["O", 0.0431, 0.9168, 0.9504], ["Be", 0.876, 0.581, 0.8336], ["Be", 0.0979, 0.6446, 0.6914], ["O", 0.6972, 0.3087, 0.8677], ["Be", 0.6059, 0.3692, 0.9589], ["O", 0.5236, 0.6196, 0.2327], ["O", 0.2624, 0.0402, 0.2526], ["O", 0.6272, 0.6499, 0.9011], ["O", 0.9031, 0.8637, 0.1446], ["Be", 0.4139, 0.3853, 0.9678], ["La", 0.0492, 0.6983, 0.0538], ["O", 0.7454, 0.3236, 0.3073], ["La", 0.3409, 0.1541, 0.0581], ["La", 0.5348, 0.1825, 0.789], ["O", 0.8084, 0.6868, 0.7649], ["O", 0.3535, 0.7257, 0.0691], ["O", 0.165, 0.2439, 0.1495], ["Be", 0.7613, 0.9464, 0.8746], ["La", 0.9982, 0.3399, 0.604], ["O", 0.4816, 0.627, 0.7108], ["Be", 0.8457, 0.9103, 0.4471], ["O", 0.4997, 0.5615, 0.4754], ["O", 0.8619, 0.8018, 0.5873], ["Be", 0.6492, 0.6425, 0.2732], ["Be", 0.2951, 0.5847, 0.0821], ["O", 0.3207, 0.3059, 0.8957], ["La", 0.9191, 0.6638, 0.4418], ["Be", 0.7723, 0.4267, 0.401], ["O", 0.2291, 0.624, 0.7293], ["O", 0.4916, 0.829, 0.8362], ["O", 0.6873, 0.9305, 0.1583], ["Be", 0.3912, 0.983, 0.2434], ["Be", 0.2235, 0.646, 0.8635], ["Be", 0.6789, 0.2114, 0.3527], ["O", 0.679, 0.4136, 0.0731], ["Be", 0.4155, 0.4563, 0.4673], ["La", 0.6595, 0.4857, 0.7349], ["Be", 0.5937, 0.0248, 0.188], ["O", 0.9066, 0.2038, 0.453], ["Be", 0.6433, 0.5476, 0.4788], ["O", 0.6978, 0.4221, 0.5213], ["O", 0.8041, 0.0127, 0.5384], ["Be", 0.52, 0.6653, 0.5772], ["O", 0.2499, 0.954, 0.0345], ["O", 0.94, 0.2448, 0.2132], ["O", 0.9158, 0.2675, 0.9359], ["O", 0.6488, 0.02, 0.8384], ["La", 0.772, 0.2117, 0.0802], ["O", 0.2158, 0.7762, 0.8969], ["Be", 0.368, 0.0778, 0.5965], ["O", 0.3095, 0.155, 0.7111], ["Be", 0.2351, 0.2255, 0.806], ["Be", 0.1779, 0.9607, 0.1671], ["O", 0.1614, 0.1446, 0.9102], ["Be", 0.2421, 0.1906, 0.2759], ["Be", 0.1971, 0.0592, 0.6825], ["O", 0.1998, 0.5615, 0.9621], ["O", 0.8583, 0.9241, 0.7692], ["La", 0.1027, 0.3629, 0.9592], ["O", 0.2559, 0.9867, 0.5739], ["O", 0.1586, 0.2361, 0.3768], ["O", 0.0355, 0.7482, 0.7584], ["O", 0.0608, 0.5653, 0.5858], ["O", 0.0189, 0.4739, 0.1057], ["O", 0.9219, 0.4292, 0.3877], ["O", 0.484, 0.3433, 0.4267], ["O", 0.8774, 0.456, 0.7852], ["O", 0.6636, 0.8629, 0.6637], ["O", 0.5297, 0.3347, 0.653], ["La", 0.375, 0.7086, 0.3471], ["Be", 0.7908, 0.9246, 0.645], ["O", 0.8462, 0.0287, 0.9997], ["La", 0.8291, 0.5222, 0.1509], ["Be", 0.5345, 0.7002, 0.8151], ["Be", 0.8354, 0.3194, 0.8265], ["O", 0.5056, 0.4358, 0.8762], ["O", 0.6343, 0.1344, 0.2538], ["O", 0.6669, 0.1923, 0.4889], ["La", 0.1174, 0.4237, 0.2768], ["Be", 0.5744, 0.9255, 0.7583], ["O", 0.0485, 0.0334, 0.1607], ["O", 0.1302, 0.8318, 0.2177], ["O", 0.8695, 0.6255, 0.9634], ["O", 0.0785, 0.1274, 0.6391], ["O", 0.4529, 0.78, 0.5314], ["La", 0.0952, 0.058, 0.4498], ["O", 0.7457, 0.8354, 0.9572], ["La", 0.5543, 0.7812, 0.0611], ["La", 0.5143, 0.3986, 0.2085], ["Be", 0.5963, 0.3167, 0.5267], ["Be", 0.8887, 0.2848, 0.3395], ["O", 0.1648, 0.6758, 0.4174], ["O", 0.969, 0.9016, 0.3815], ["Be", 0.7358, 0.7428, 0.643], ["O", 0.3718, 0.2419, 0.2632], ["Be", 0.9673, 0.9681, 0.0575], ["O", 0.7218, 0.5594, 0.3557], ["Be", 0.13, 0.6959, 0.2812], ["Be", 0.759, 0.8345, 0.2384], ["Be", 0.1047, 0.8478, 0.8373], ["Be", 0.7989, 0.1505, 0.5213], ["O", 0.4786, 0.0026, 0.6717], ["O", 0.4708, 0.0101, 0.1317], ["O", 0.856, 0.2395, 0.7052], ["O", 0.7491, 0.8438, 0.3751], ["O", 0.9942, 0.6506, 0.2578], ["Be", 0.2853, 0.8233, 0.0056], ["O", 0.6685, 0.6474, 0.5737], ["La", 0.9652, 0.0981, 0.8107], ["O", 0.4529, 0.8895, 0.3161], ["Be", 0.4199, 0.2239, 0.394], ["Be", 0.1793, 0.5747, 0.5075], ["La", 0.5713, 0.9598, 0.4785]]}, "structure_after_r2scan": {"lattice_angstrom": [[11.364, 0.265, -0.186], [0.265, 11.267, -0.036], [-0.186, -0.036, 11.212]], "sites_fractional": [["O", 0.1677, 0.961, 0.7748], ["Be", 0.8037, 0.9082, 0.0723], ["Be", 0.0693, 0.1808, 0.2016], ["O", 0.2869, 0.4672, 0.5013], ["O", 0.15, 0.3449, 0.7502], ["Be", 0.756, 0.7093, 0.9058], ["Be", 0.9945, 0.833, 0.2562], ["Be", 0.9012, 0.7855, 0.7334], ["O", 0.3632, 0.4494, 0.089], ["O", 0.3801, 0.1321, 0.4547], ["La", 0.3335, 0.8368, 0.6847], ["Be", 0.1712, 0.0047, 0.9229], ["La", 0.3336, 0.442, 0.7278], ["O", 0.5195, 0.2728, 0.0263], ["O", 0.2198, 0.605, 0.1975], ["O", 0.7234, 0.718, 0.1991], ["O", 0.0509, 0.9255, 0.9453], ["Be", 0.8701, 0.5738, 0.8315], ["Be", 0.0991, 0.648, 0.6879], ["O", 0.6895, 0.3102, 0.8602], ["Be", 0.6076, 0.3684, 0.9612], ["O", 0.5272, 0.612, 0.2242], ["O", 0.2882, 0.0232, 0.2499], ["O", 0.6272, 0.6561, 0.8988], ["O", 0.9265, 0.8644, 0.133], ["Be", 0.4149, 0.3786, 0.9735], ["La", 0.0541, 0.6986, 0.0452], ["O", 0.7411, 0.3177, 0.3161], ["La", 0.3291, 0.1608, 0.0669], ["La", 0.5249, 0.1864, 0.7917], ["O", 0.8055, 0.6851, 0.7657], ["O", 0.3601, 0.7218, 0.0674], ["O", 0.1523, 0.2653, 0.1208], ["Be", 0.7616, 0.95, 0.8842], ["La", 0.9876, 0.3429, 0.6053], ["O", 0.4771, 0.6401, 0.7078], ["Be", 0.8416, 0.899, 0.4662], ["O", 0.4944, 0.5653, 0.4725], ["O", 0.8569, 0.7956, 0.5893], ["Be", 0.6476, 0.6397, 0.2728], ["Be", 0.2991, 0.5812, 0.0761], ["O", 0.3278, 0.2968, 0.8928], ["La", 0.9223, 0.6555, 0.4426], ["Be", 0.768, 0.426, 0.4069], ["O", 0.2319, 0.6334, 0.7198], ["O", 0.492, 0.8427, 0.83], ["O", 0.7043, 0.9441, 0.167], ["Be", 0.4112, 0.9689, 0.2201], ["Be", 0.228, 0.6502, 0.8566], ["Be", 0.6797, 0.2083, 0.3694], ["O", 0.6914, 0.411, 0.0732], ["Be", 0.422, 0.4546, 0.4753], ["La", 0.6461, 0.4917, 0.7389], ["Be", 0.6, 0.0339, 0.1896], ["O", 0.9015, 0.2057, 0.4586], ["Be", 0.6394, 0.5504, 0.4806], ["O", 0.6953, 0.4239, 0.5281], ["O", 0.8232, 0.0149, 0.554], ["Be", 0.5138, 0.6726, 0.5722], ["O", 0.2586, 0.9545, 0.0312], ["O", 0.9412, 0.2514, 0.2183], ["O", 0.909, 0.2596, 0.9257], ["O", 0.646, 0.0233, 0.8365], ["La", 0.7879, 0.2064, 0.0855], ["O", 0.2186, 0.778, 0.8945], ["Be", 0.3513, 0.0846, 0.5871], ["O", 0.2992, 0.1569, 0.7028], ["Be", 0.2323, 0.2259, 0.8042], ["Be", 0.1809, 0.96, 0.1748], ["O", 0.163, 0.1466, 0.9014], ["Be", 0.2801, 0.1407, 0.3327], ["Be", 0.189, 0.0642, 0.6748], ["O", 0.2077, 0.5594, 0.9493], ["O", 0.8539, 0.9165, 0.7776], ["La", 0.084, 0.3661, 0.9495], ["O", 0.2442, 0.992, 0.5631], ["O", 0.1451, 0.1906, 0.3393], ["O", 0.0336, 0.7461, 0.7629], ["O", 0.0652, 0.5646, 0.5832], ["O", 0.028, 0.4853, 0.1116], ["O", 0.9146, 0.4311, 0.3968], ["O", 0.4951, 0.345, 0.423], ["O", 0.8725, 0.448, 0.7811], ["O", 0.6616, 0.8708, 0.6581], ["O", 0.5168, 0.3458, 0.6497], ["La", 0.3771, 0.7132, 0.3308], ["Be", 0.788, 0.927, 0.6526], ["O", 0.846, 0.0261, 0.9971], ["La", 0.8405, 0.5216, 0.1559], ["Be", 0.5323, 0.7115, 0.8127], ["Be", 0.8232, 0.3102, 0.8174], ["O", 0.4983, 0.4416, 0.885], ["O", 0.6155, 0.1336, 0.2783], ["O", 0.6657, 0.1919, 0.5066], ["La", 0.1728, 0.4051, 0.26], ["Be", 0.5724, 0.9333, 0.7526], ["O", 0.0645, 0.0468, 0.1534], ["O", 0.141, 0.8313, 0.228], ["O", 0.8701, 0.6185, 0.963], ["O", 0.0692, 0.1354, 0.6368], ["O", 0.4475, 0.7893, 0.5198], ["La", 0.0567, 0.0478, 0.4487], ["O", 0.7462, 0.8354, 0.9643], ["La", 0.5572, 0.7926, 0.061], ["La", 0.5304, 0.3966, 0.2094], ["Be", 0.5981, 0.32, 0.5335], ["Be", 0.8889, 0.2887, 0.3438], ["O", 0.1736, 0.6663, 0.416], ["O", 0.956, 0.8743, 0.3876], ["Be", 0.7309, 0.7445, 0.64], ["O", 0.3538, 0.2537, 0.2691], ["Be", 0.9826, 0.9724, 0.0619], ["O", 0.7177, 0.5571, 0.3598], ["Be", 0.1371, 0.6916, 0.2812], ["Be", 0.7316, 0.8428, 0.2603], ["Be", 0.107, 0.8506, 0.8338], ["Be", 0.8033, 0.1613, 0.5554], ["O", 0.4736, 0.0143, 0.6583], ["O", 0.4845, 0.0141, 0.1164], ["O", 0.8394, 0.2304, 0.6907], ["O", 0.7313, 0.8563, 0.3941], ["O", 0.9943, 0.6786, 0.2554], ["Be", 0.2893, 0.8224, 0.0037], ["O", 0.6598, 0.6515, 0.5745], ["La", 0.9625, 0.0881, 0.8057], ["O", 0.4838, 0.8747, 0.2882], ["Be", 0.4227, 0.2388, 0.3899], ["Be", 0.1858, 0.5675, 0.5071], ["La", 0.5669, 0.9658, 0.4737]]}, "run_times": ["r²SCAN and HSE06 on the channel's crystal in our DFT code (8 atoms): 8 s on 16 vCPUs (Intel Xeon).", "melt, quench and vibrations of the glass with PET-MAD, 6 runs (129 atoms): 2,774 to 3,009 s each on 4 vCPUs (AMD EPYC).", "r²SCAN relaxation of the glass in our DFT code, 6 runs (129 atoms): 213 to 464 s each on 16 vCPUs (AMD EPYC, Intel Xeon).", "levels of the glass in our DFT code, once with HSE06 and twice with dielectric-dependent PBE0, 6 runs (129 atoms): 229 to 921 s each on 16 vCPUs (AMD EPYC, Intel Xeon).", "melt and quench of the insulator on the channel with PET-MAD, 10 runs (294 atoms): 1,230 to 1,752 s each on 16 vCPUs (AMD EPYC, Intel Xeon).", "r²SCAN relaxation of the stack in our DFT code, 10 runs (390 atoms): 127 to 499 s each on 16 vCPUs (AMD EPYC, Intel Xeon)."]}